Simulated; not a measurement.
{"material": "amorphous Al₄₆B₃₀Si₂₄ oxynitride with 36% N", "family": "silicate glasses and oxynitrides", "design": {"base": "Al", "second": "Si", "second_percent": 24, "third": "B", "third_percent": 30, "fourth": null, "fourth_percent": 0, "nitrogen": 36}, "nominal_atomic_percent": {"Al": 19.39, "B": 12.64, "N": 20.83, "O": 37.03, "Si": 10.11}, "method": "One cell of this glass, which learned potentials quenched from the melt and DFT then relaxed. One cell's values scatter about the glass's. Springs kept the hot anions from pairing. So fast a quench leaves more disorder than a real glass has, and the composition may really crystallise or unmix. VASP then calculated the cells in r²SCAN+rVV10 at one k-point, without spin. A cell counts as relaxed if no force is over 0.15 eV/Å. A learned potential proposes how the ions follow a strain or a field, and directions in which it slides are pinned. That can leave one cell's modulus a fifth too high. The moduli are Voigt's averages, an upper bound. Neighbours are counted within 1.32 times the cation's usual distance to its three nearest anions, and their means are over the cations. The mean bond length averages each kind of bond's median. The formation energy is from the elements' crystals and molecules, whose runs had their own cutoff and k-meshes, with no correction. The electrons' responses are plain r²SCAN's. The spectrum is of independent electrons on a finer mesh, with the empty bands raised by HSE06's shift. Tauc's line is fitted where α is 30,000 to 200,000 per cm, and no gap is given where it ends well below the cells' lowest transitions. The index is at 633 nm, from ε∞ in a finite field, with that spectrum's dispersion.", "check_against_measurements": {"summary": "Against measurements on dense films and bulk glasses of oxides and oxynitrides, this method's mean error, and its root-mean-square error in a change, were: density 1% low and 5% (45 cases); Young's modulus 18% low and 21% (29 cases); index 1% high and 3% (34 cases); dielectric constant κ 3% low and 37% (76 cases); Tauc gap 13% low and 23% (31 cases, and 1 with no value). Over amorphous materials of all sorts, they were 1% high and 2% for 50 bond lengths, and 1% high and 13% for 53 coordination numbers. No formation energy or thermal conductivity was compared.", "properties": {"density": {"bar": "met", "least_change_taken_as_resolved": "12%"}, "Young's modulus": {"bar": "missed, with an error in a change of 21% (23% among films), against a bar of 11% and 64% for predicting no change", "least_change_taken_as_resolved": "26%"}, "refractive index": {"bar": "missed, with an error in a change of 4.1% among films, against a bar of 3.5% and 19% for predicting no change", "least_change_taken_as_resolved": "7%"}, "dielectric constant κ": {"bar": "missed, with an error in a change of 37% (45% among films), against a bar of 15% and 90% for predicting no change", "least_change_taken_as_resolved": "57%"}, "Tauc gap": {"bar": "missed, with an error in a change of 23%, against a bar of 9% and 39% for predicting no change", "least_change_taken_as_resolved": "26%"}, "mean bond length": {"bar": "missed, with an error in a change of 2.7% among films, against a bar of 2% and 22% for predicting no change", "least_change_taken_as_resolved": "4%"}, "mean coordination number": {"bar": "missed, with an error in a change of 13% (15% among films), against a bar of 10% and 69% for predicting no change", "least_change_taken_as_resolved": "17%"}}}, "caution": "Some of these results are doubtful; see the notes after them.", "atoms_in_the_cell": {"Al": 20, "B": 13, "N": 21, "O": 38, "Si": 10}, "density_g_per_cm3": 2.631, "youngs_modulus_gpa": 122.053, "mean_coordination": 3.791, "mean_bond_length_angstrom": 1.696, "formation_energy_ev_per_atom": -2.219, "static_dielectric_constant": 6.517, "refractive_index": 1.727, "tauc_gap_ev": 4.83, "bulk_modulus_gpa": 103.895, "shear_modulus_gpa": 46.792, "electronic_dielectric_constant": 2.919, "hse06_gap_between_levels_at_gamma_ev": 3.989, "failures": [], "structure_from_the_learned_potential": {"cubic_cell_side_angstrom": 10.575, "positions_angstrom": {"Al": [[2.185, 3.515, 7.369], [9.376, 3.94, 9.841], [8.676, 0.524, 10.384], [10.001, 9.174, 3.121], [8.103, 0.479, 3.209], [5.234, 2.333, 6.807], [4.758, 7.911, 7.888], [5.522, 5.729, 3.3], [5.431, 8.801, 10.493], [1.333, 3.733, 1.53], [2.658, 5.896, 3.467], [3.995, 1.697, 4.146], [7.412, 2.628, 1.608], [4.815, 5.091, 6.312], [6.123, 3.693, 9.391], [10.434, 8.654, 9.181], [8.896, 3.266, 4.477], [3.634, 0.575, 1.219], [1.012, 5.65, 9.422], [7.818, 8.86, 8.362]], "B": [[5.325, 7.841, 5.163], [3.251, 9.801, 3.78], [10.071, 2.273, 0.825], [8.257, 5.816, 3.344], [9.208, 6.326, 7.901], [2.717, 7.969, 9.87], [3.83, 4.438, 0.128], [6.686, 1.808, 4.436], [10.575, 1.658, 3.119], [6.846, 10.535, 6.103], [4.373, 10.078, 6.137], [10.476, 5.308, 2.986], [3.811, 5.361, 8.574]], "N": [[4.387, 6.15, 7.634], [4.236, 1.923, 2.37], [1.211, 7.417, 10.148], [7.219, 6.533, 2.989], [9.254, 4.996, 3.692], [6.158, 8.407, 8.938], [9.311, 7.675, 8.171], [10.469, 2.404, 4.319], [3.762, 7.952, 0.255], [7.815, 3.902, 8.87], [4.581, 4.702, 9.651], [3.51, 9.658, 2.377], [4.716, 8.613, 6.165], [7.551, 2.439, 3.45], [3.141, 4.158, 1.215], [10.226, 1.572, 10.101], [7.162, 0.541, 4.826], [0.513, 2.135, 1.871], [1.193, 4.659, 3.241], [8.968, 3.228, 0.899], [3.057, 8.42, 8.593]], "O": [[1.015, 10.142, 8.654], [1.197, 4.077, 6.066], [7.626, 9.782, 6.85], [10.363, 6.198, 1.898], [4.231, 6.856, 2.778], [2.047, 7.215, 2.187], [9.932, 0.372, 3.189], [5.924, 8.475, 4.103], [2.217, 6.724, 4.924], [3.84, 3.505, 6.701], [7.303, 0.686, 9.318], [4.082, 10.564, 4.621], [5.491, 0.425, 6.604], [0.639, 4.388, 0.012], [2.367, 0.877, 0.031], [7.861, 0.783, 1.422], [6.18, 4.032, 6.84], [9.035, 9.522, 9.767], [8.218, 9.165, 3.054], [3.985, 4.584, 3.704], [0.028, 8.809, 1.531], [5.312, 2.185, 8.61], [1.684, 2.189, 8.371], [10.039, 5.354, 8.643], [4.985, 0.118, 0.016], [6.146, 2.55, 0.251], [2.51, 2.429, 4.517], [5.805, 4.315, 2.15], [10.514, 8.067, 4.333], [3.178, 10.473, 6.87], [2.394, 4.984, 8.537], [5.474, 2.375, 4.947], [8.486, 3.288, 6.148], [1.21, 8.588, 6.621], [2.154, 9.276, 4.335], [6.204, 8.562, 1.465], [5.377, 6.344, 5.083], [8.3, 5.782, 7.011]], "Si": [[3.514, 8.041, 1.888], [2.19, 9.431, 7.607], [0.7, 7.4, 1.269], [7.805, 4.242, 7.218], [1.219, 3.377, 4.618], [4.349, 3.583, 2.354], [5.912, 1.216, 9.819], [6.905, 8.222, 2.842], [1.221, 1.121, 9.496], [1.36, 8.069, 5.09]]}}, "structure_relaxed_by_dft": {"cubic_cell_side_angstrom": 10.555, "positions_angstrom": {"Al": [[2.169, 3.513, 7.374], [9.346, 3.965, 9.834], [8.652, 0.498, 10.363], [9.995, 9.172, 3.138], [8.09, 0.482, 3.199], [5.206, 2.326, 6.797], [4.759, 7.882, 7.857], [5.523, 5.722, 3.288], [5.432, 8.779, 10.458], [1.327, 3.737, 1.532], [2.663, 5.885, 3.466], [3.98, 1.689, 4.143], [7.398, 2.637, 1.607], [4.804, 5.069, 6.277], [6.104, 3.697, 9.38], [10.421, 8.631, 9.147], [8.878, 3.263, 4.477], [3.628, 0.568, 1.215], [1.0, 5.649, 9.402], [7.819, 8.83, 8.338]], "B": [[5.329, 7.824, 5.149], [3.228, 9.774, 3.765], [10.053, 2.262, 0.828], [8.259, 5.817, 3.321], [9.184, 6.324, 7.859], [2.723, 7.958, 9.843], [3.813, 4.431, 0.12], [6.667, 1.801, 4.429], [0.023, 1.66, 3.128], [6.834, 10.506, 6.085], [4.366, 10.058, 6.116], [10.451, 5.308, 2.994], [3.812, 5.359, 8.561]], "N": [[4.363, 6.13, 7.595], [4.239, 1.91, 2.369], [1.197, 7.416, 10.125], [7.22, 6.523, 2.939], [9.242, 4.997, 3.717], [6.166, 8.346, 8.913], [9.315, 7.668, 8.107], [10.454, 2.411, 4.322], [3.767, 7.915, 0.246], [7.797, 3.893, 8.856], [4.589, 4.728, 9.646], [3.489, 9.633, 2.365], [4.704, 8.596, 6.141], [7.533, 2.442, 3.451], [3.133, 4.145, 1.212], [10.2, 1.543, 10.099], [7.143, 0.525, 4.806], [0.519, 2.132, 1.875], [1.192, 4.658, 3.243], [8.955, 3.226, 0.903], [3.059, 8.411, 8.568]], "O": [[1.009, 10.119, 8.645], [1.181, 4.086, 6.073], [7.611, 9.748, 6.829], [10.316, 6.212, 1.909], [4.231, 6.842, 2.777], [2.05, 7.179, 2.172], [9.917, 0.379, 3.21], [5.92, 8.458, 4.082], [2.216, 6.714, 4.919], [3.818, 3.493, 6.702], [7.284, 0.663, 9.291], [4.065, 10.538, 4.611], [5.484, 0.428, 6.598], [0.624, 4.399, 0.024], [2.371, 0.862, 0.023], [7.847, 0.786, 1.418], [6.165, 4.012, 6.82], [9.016, 9.472, 9.755], [8.215, 9.149, 3.044], [3.987, 4.573, 3.697], [0.063, 8.819, 1.558], [5.292, 2.183, 8.598], [1.673, 2.187, 8.368], [10.008, 5.346, 8.622], [4.972, 0.102, 0.008], [6.137, 2.54, 0.253], [2.501, 2.43, 4.506], [5.804, 4.31, 2.132], [10.469, 8.04, 4.345], [3.168, 10.47, 6.853], [2.395, 4.976, 8.544], [5.449, 2.37, 4.937], [8.478, 3.263, 6.147], [1.203, 8.579, 6.616], [2.122, 9.257, 4.314], [6.199, 8.555, 1.45], [5.393, 6.325, 5.067], [8.27, 5.767, 6.979]], "Si": [[3.513, 8.016, 1.874], [2.189, 9.424, 7.593], [0.695, 7.397, 1.27], [7.788, 4.225, 7.209], [1.217, 3.389, 4.624], [4.347, 3.572, 2.342], [5.9, 1.209, 9.801], [6.903, 8.213, 2.825], [1.207, 1.112, 9.485], [1.344, 8.049, 5.089]]}}, "notes_on_the_results": {"known_limit": "Over the 6 cells of amorphous Al₄₆B₃₀Si₂₄ oxynitride with 36% N, 8 of the 76 B atoms have only two neighbours. The learned potential's fast quench often leaves such atoms, so boron's coordination here, and the properties that depend on it, needn't be a real glass's."}, "run_times": ["melt and quench on the learned potential PET-MAD-S 1.6 (with VASP's single points, to correct its pressure), 6 runs (97 to 102 atoms): 7,514 to 8,018 s each on 4 vCPUs (AMD EPYC).", "r²SCAN+rVV10 relaxation in VASP, 6 runs (97 to 102 atoms): 140 to 540 s each on 16 vCPUs (AMD EPYC).", "r²SCAN response to a field in VASP, 4 runs (100 to 102 atoms): 583 to 1,070 s each on 16 vCPUs (AMD EPYC, Intel Xeon).", "r²SCAN+rVV10 force constants in VASP, 4 runs (100 to 102 atoms): 347 to 614 s each on 16 vCPUs (AMD EPYC, Intel Xeon).", "r²SCAN+rVV10 elastic constants in VASP, 6 runs (97 to 102 atoms): 541 to 1,035 s each on 16 vCPUs (AMD EPYC, Intel Xeon).", "HSE06 levels in VASP, 4 runs (100 to 102 atoms): 114 to 140 s each on 16 vCPUs (AMD EPYC).", "r²SCAN optical spectrum in VASP, 4 runs (100 to 102 atoms): 359 to 629 s each on 16 vCPUs (AMD EPYC)."]}